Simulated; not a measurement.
{"formula": "CsTaI6", "space_group": "C2/c", "property": "refractive index and optical absorption", "method": {"name": "r²SCAN with spin–orbit coupling, by independent particles, with the shift that would give HSE06's gap without the coupling, and without excitons, local fields or phonons", "program": "dft", "known_error": "In our tests it missed 15 measured gaps of compounds of Tl, Pb or Bi by 0.4 eV on average, mostly too low, and eight refractive indices were 4% too high."}, "notes": ["Each transition is smeared by 0.1 eV, which limits how well an onset is placed.", "The onsets share the error of HSE06's gap. We have no test on such crystals, and in our tests on other compounds of early transition metals HSE06 was usually wider than the measured gap, mostly an edge of absorption, by 0.4 to 1.0 eV.", "The remaining notes are on the crystal's structure and ground state.", "The gap of a halide in r²SCAN+rVV10 is typically 25 to 35% too narrow, by our tests.", "With spin–orbit coupling a gap in r²SCAN+rVV10 is usually too narrow, so it needn't be nearer the real one than the gap without."], "values": {"refractive_index_at_long_wavelengths": 2.6, "electronic_permittivity": 6.78, "refractive_index_at_589_nm": 2.99, "refractive_index_at_589_nm_by_polarisation": {"along b": 2.9, "at 3° from a": 3.04, "nearly perpendicular to the ab plane": 3.07}, "birefringence_at_long_wavelengths": 0.129, "birefringence_at_589_nm": 0.177, "abbe_number": null, "onset_of_direct_absorption_at_1_per_μm_eV": 1.41, "onset_above_band_gap_eV": 0.09, "onset_of_direct_absorption_at_10_per_μm_eV": 1.7, "direct_absorption_at_589_nm_per_μm": 28, "efficiency_of_an_ideal_solar_cell_0.5_μm_thick_by_direct_absorption_percent": 31.0}, "structure": {"cell": {"a": 13.571, "b": 7.075, "c": 13.753, "beta": 101.44}, "sites": [["Cs", "4e", 0, 0.0854, 0.25], ["Ta", "4c", 0.25, 0.25, 0], ["I", "8f", 0.0739, 0.4038, 0.8946], ["I", "8f", 0.147, 0.0693, 0.5346], ["I", "8f", 0.2124, 0.4121, 0.1712]], "relaxed_in": "r²SCAN+rVV10", "starting_structure": "a calculated one from the Materials Project"}, "ground_state": {"method": "r²SCAN+rVV10", "program": "dft", "energy_above_hull_meV_per_atom": 0, "magnetic_order": "none"}, "notes_on_the_results": {"notes": ["Every transition is moved up by 0.46 eV, which without the coupling would make the least direct gap 1.65 eV, as in HSE06. The coupling narrows r²SCAN's least direct gap by 0.33 eV, to 0.85 eV, which the shift makes 1.32 eV. It narrows r²SCAN's band gap by 0.34 eV, and the same change turns the 1.65 eV in HSE06 into 1.31 eV.", "Some polarisation reaches 1 per μm at 1.37 eV, and at 1.48 eV all of them do, a spread of 0.11 eV. The first polarisation lies perpendicular to the bc plane and the last nearly perpendicular to the ab plane, 81° apart.", "Up to 8 eV, the mean ε₂, smoothed, has peaks of 7.5 at 2.2 eV, 2.7 at 4.7 eV and 5.7 at 7.4 eV.", "Light of 589 nm lies above the direct gap, so the index there is the real part of a complex one, which we haven't tested and which can change fast with the wavelength. The mean index doesn't rise from 656 nm to 486, where it is 3.26 and 2.32, so it has no Abbe number.", "Sunlight (AM1.5G) offers 35.6 mA/cm² above the band gap of 1.31 eV, of which a film 500 nm thick on a mirror, with no reflection at its front, absorbs 33.2. With only the radiative loss of a perfect absorber with that gap, a film's efficiency would be 31.0%.", "Without the coupling, by the same functional and shift, absorption would reach 1 per μm at 1.69 eV, which is 0.04 eV above its band gap of 1.65 eV; the spread between polarisations would be 0.17 eV; at 589 nm the absorption would be 24 per μm and the index 3.54; a film's efficiency would be 28.6%."]}, "run_times": {"this_property": ["r²SCAN single point (16 atoms, 16 k-points): 18 s on 4 vCPUs (AMD EPYC).", "r²SCAN single point (16 atoms, 72 k-points): 13 s on 16 vCPUs (AMD EPYC).", "r²SCAN single point with band energies, 2 runs (16 atoms, 16 k-points): 14 s (bands at 35 k-points) and 19 s (bands at 55 k-points) on 16 vCPUs (AMD EPYC).", "r²SCAN single point with band energies (16 atoms, 16 k-points, bands at 10 k-points): 29 s on 4 vCPUs (AMD EPYC).", "HSE06 single point with band energies (16 atoms, 24 k-points, bands at 4 k-points): 52 s on 32 vCPUs (AMD EPYC).", "r²SCAN+SOC single point with band energies (16 atoms, 16 k-points, with a search for the band edges over many further k-points): 30 s on 16 vCPUs (AMD EPYC).", "r²SCAN+SOC single point with independent-particle optics (16 atoms, 36 k-points, 288-point k-mesh for the optics, 236 empty bands): 44 min on 32 vCPUs (AMD EPYC).", "r²SCAN single point with independent-particle optics (16 atoms, 36 k-points, 288-point k-mesh for the optics, 118 empty bands): 4.5 min on 16 vCPUs (AMD EPYC).", "r²SCAN single point with independent-particle optics (16 atoms, 24 k-points, 118 empty bands): 26 min on 4 vCPUs (AMD EPYC).", "Together these used 27 vCPU-hours."]}}